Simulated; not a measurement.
{"formula": "BaCaAsH", "space_group": "P6_3mc", "property": "effective masses", "method": {"name": "r²SCAN+rVV10 without spin–orbit coupling or phonons, as the bare bands' conductivity masses, averaged over each edge's carriers at 300 K", "program": "The DFT code and BoltzTraP2 26.3.1", "known_error": "In our tests against HSE06 with spin–orbit coupling, r²SCAN's mean masses were 8% off for the electrons of 12 semiconductors and 13% off for the holes of nine, which were mostly too light."}, "notes": ["A carrier's mass is the harmonic mean over directions.", "The distance to the next band is the least at one k-point, among the states within 0.1 eV of the edge.", "Coordinates of k are in the reciprocal axes of the conventional cell.", "The remaining notes are on the crystal's structure and ground state.", "The gap in r²SCAN+rVV10 is typically 20 to 30% too narrow, by our tests."], "values": {"electron_mass_mₑ": 1.2, "electron_masses_by_direction_mₑ": {"in the ab plane": 1.1, "along c": 1.2}, "electron_density_of_states_mass_mₑ": 2.5, "effective_density_of_conduction_states_at_300_K_per_cm3": 9.9e+19, "conduction_bottom_at": "M", "distance_to_the_next_conduction_band_eV": 0.47, "hole_mass_mₑ": 2.1, "hole_masses_by_direction_mₑ": {"in the ab plane": 2.4, "along c": 1.6}, "hole_density_of_states_mass_mₑ": 6.6, "effective_density_of_valence_states_at_300_K_per_cm3": 4.3e+20, "valence_top_at": "near k = (0.12, 0.13, 0)", "distance_to_the_next_valence_band_eV": 0.02}, "structure": {"cell": {"a": 4.846, "c": 10.98}, "sites": [["Ba", "2b", "1/3", "2/3", 0], ["Ca", "2a", 0, 0, 0.2447], ["As", "2b", "1/3", "2/3", 0.6844], ["H", "2a", 0, 0, 0.4522]], "relaxed_in": "r²SCAN+rVV10", "starting_structure": "a calculated one from the Alexandria database"}, "ground_state": {"method": "r²SCAN+rVV10", "program": "dft", "energy_above_hull_meV_per_atom": 40, "magnetic_order": "none"}, "run_times": {"this_property": ["r²SCAN+rVV10 single point with band energies, 2 runs (8 atoms, 75 k-points): 8 s (bands at 1 k-point) and 16 s (bands at 36 k-points) on 4 vCPUs (Intel Xeon).", "r²SCAN+rVV10 single point with band energies, 5 runs (8 atoms, 75 k-points): from 8 s (bands at 185 k-points) to 24 s (bands at 247 k-points) on 16 vCPUs (Intel Xeon), summing to 78 s.", "BoltzTraP2, band interpolation and Boltzmann transport (8 atoms, 8 bands, 576 irreducible k-points): 32 s on 4 vCPUs (Intel Xeon).", "Together these used 25 vCPU-minutes."]}}